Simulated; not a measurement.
{"formula": "Rb5KH6", "space_group": "C2/m", "property": "electric field gradients and quadrupole couplings", "method": {"name": "r²SCAN+rVV10", "program": "dft", "known_error": "In our tests on 74 crystals, 83 quadrupole couplings of various elements lay typically 10% from the measured ones, and within 25% four times in five, though small ones can be far off."}, "notes": ["The gradients are for atoms at rest. Vzz is the tensor's principal value of largest size. A coupling is the size of eQVzz/h, for the isotope's tabulated quadrupole moment Q (Stone, IAEA, INDC(NDS)-0833, 2021). A site's number counts its element's sites in the structure's order.", "Our tests had no ²H.", "The remaining notes are on the crystal's structure and ground state.", "The gap in r²SCAN+rVV10 is typically 20 to 30% too narrow, by our tests."], "values": {"sites": {"Rb1": {"Vzz_1e21_V_per_m2": -1.71, "asymmetry": 0.73, "isotope": "87Rb", "quadrupole_coupling_size_MHz": 5.5, "highest_NQR_line_MHz": 2.98}, "Rb2": {"Vzz_1e21_V_per_m2": -1.01, "asymmetry": 0.39, "isotope": "87Rb", "quadrupole_coupling_size_MHz": 3.27, "highest_NQR_line_MHz": 1.68}, "Rb3": {"Vzz_1e21_V_per_m2": 0.94, "asymmetry": 0.08, "isotope": "87Rb", "quadrupole_coupling_size_MHz": 3.04, "highest_NQR_line_MHz": 1.52}, "K": {"Vzz_1e21_V_per_m2": -0.085, "asymmetry": 0.69, "Vzz_axis": "at 17° to the line to its nearest atom, an H", "isotope": "39K", "quadrupole_coupling_size_MHz": 0.124, "highest_NQR_line_MHz": 0.067}, "H1": {"Vzz_1e21_V_per_m2": -0.011, "asymmetry": 0.05, "isotope": "2H", "quadrupole_coupling_size_MHz": 0.0008, "highest_NQR_line_MHz": 0.0006}, "H2": {"Vzz_1e21_V_per_m2": -0.012, "asymmetry": 0.03, "isotope": "2H", "quadrupole_coupling_size_MHz": 0.0008, "highest_NQR_line_MHz": 0.0006}}}, "structure": {"cell": {"a": 7.22, "b": 12.505, "c": 7.216, "beta": 109.48}, "sites": [["Rb", "2a", 0, 0, 0], ["Rb", "4g", 0, 0.3335, 0], ["Rb", "4h", 0, 0.1668, 0.5], ["K", "2d", 0, 0.5, 0.5], ["H", "4i", 0.2571, 0, 0.7442], ["H", "8j", 0.2444, 0.3377, 0.7461]], "relaxed_in": "r²SCAN+rVV10", "starting_structure": "a calculated one from the Alexandria database"}, "ground_state": {"method": "r²SCAN+rVV10", "program": "dft", "energy_above_hull_meV_per_atom": 3, "magnetic_order": "none"}, "run_times": {"this_property": ["r²SCAN+rVV10 single point with electric field gradients (12 atoms, 5×5×5 k-mesh): 5 s on 16 vCPUs (AMD EPYC)."]}}